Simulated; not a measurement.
{"formula": "Sn4BiSb3", "space_group": "Pm-3m", "property": "Mössbauer parameters", "of": {"nucleus": "121Sb"}, "method": {"name": "r²SCAN+rVV10", "program": "dft", "known_error": "In our tests its isomer shifts missed 16 measured ones by 0.5 mm/s on average, and its quadrupole couplings missed 83 measured ones of various elements, three of them Sb's, by 10% in the median."}, "notes": ["The parameters are for atoms at rest. Velocities are for the γ ray of 37.13 keV. The coupling is eQVzz, for the ground level's tabulated quadrupole moment Q of −543 mb (Stone, IAEA, INDC(NDS)-0833, 2021).", "The isomer shift is against InSb, from the density at the nucleus by a straight line that is fitted to the measured shifts of 16 sites. In our tests that line put InSb itself at +0.47 mm/s, and not at zero. How well it ranks similar crystals hasn't been tested.", "Spin–orbit coupling is left out, which can move the gradients at and beside Sn, Bi and Sb. In our tests it moved some heavy elements' by next to nothing, and Bi's in Bi₂Se₃ by over half."], "caution": "Some of these results are doubtful; see the notes after them.", "values": {"sites": {"Sb": {"isomer_shift_mm_per_s": -1.43, "quadrupole_coupling_mm_per_s": 0.46, "Vzz_1e21_V_per_m2": -1.05, "asymmetry": 0, "Vzz_axis": "along ⟨100⟩ (towards a neighbouring Sn)"}}}, "structure": {"cell": {"a": 6.151}, "sites": [["Sn", "1a", 0, 0, 0], ["Sn", "3c", 0, 0.5, 0.5], ["Bi", "1b", 0.5, 0.5, 0.5], ["Sb", "3d", 0.5, 0, 0]], "relaxed_in": "r²SCAN+rVV10", "starting_structure": "a calculated one from the Alexandria database"}, "ground_state": {"method": "r²SCAN+rVV10", "program": "dft", "energy_above_hull_meV_per_atom": 28, "magnetic_order": "none"}, "notes_on_the_results": {"notes": ["At Sb, a coarser mesh of k-points changes the quadrupole coupling by 0.11 mm/s.", "By Löwdin's projections, Sb's valence shell holds 1.67 s and 3.33 p electrons, of which the p orbital along the axis of Vzz holds 1.11 electrons, and the two across it 1.11 each on average. These counts move charge from anions to cations, so they compare only between sites with like neighbours, and to about 0.03 electron. In our tests an imbalance of under 0.2 electron followed the gradient poorly. In a few test crystals an s electron was worth about −19 mm/s of shift, and a p electron +1."]}, "run_times": {"this_property": ["r²SCAN+rVV10 single point with electric field gradients (8 atoms, 2,048 k-points): 9 s on 16 vCPUs (AMD EPYC).", "r²SCAN+rVV10 single point with electric field gradients (8 atoms, 864 k-points): 12 s on 4 vCPUs (AMD EPYC).", "r²SCAN+rVV10 single point (8 atoms, 500 k-points): 14 s on 4 vCPUs (AMD EPYC).", "Together these used 4.1 vCPU-minutes."]}}